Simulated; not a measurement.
{"formula": "C20H12MnN2O4", "space_group": "C2/c", "property": "lattice thermal conductivity", "of": {"temperature_K": 300}, "method": {"name": "the phonons' Boltzmann equation with three-phonon, four-phonon and isotope scattering but none by spins, and wave-like tunnelling between branches, on forces from r²SCAN+rVV10", "program": "The DFT code, phono3py 4.13 and FourPhonon 1.3, with our own scripts for the force constants", "known_error": "In our tests near 300 K, some in PBEsol, crystals that were too anharmonic for this method or had imaginary modes came out at 0.3 to 4 times the measured value."}, "notes": ["The forces are those of the antiferromagnetic state that was calculated, at 0 K. Heat that the spins carry is left out, and so is their scattering of phonons. That scattering would lower the lattice's part, above all where the spins are disordered. In our test at 300 K, MnF₂, MnO and MnTe, and NiO and Fe₂O₃ with a U, came out at 0.7 to 1.4 times their measured conductivities, but Cr₂O₃ at 3.4 times.", "An element's sites are numbered in the order in which the structure lists them.", "Wavevectors q are in the reciprocal axes of the conventional cell.", "The remaining notes are on the crystal's structure and ground state.", "Without a U, the gap in r²SCAN+rVV10 of a compound with moments on an open d shell can be several times too narrow.", "r²SCAN+rVV10 can choose the wrong magnetic order, or give one to a crystal that really has none."], "caution": "Some of these results are doubtful; see the notes after them.", "structure": {"cell": {"a": 17.295, "b": 10.152, "c": 9.158, "beta": 96.09}, "sites": [["N", "8f", 0.057, 0.2344, 0.3645], ["H", "8f", 0.0571, 0.3132, 0.8402], ["H", "8f", 0.1335, 0.1393, 0.515], ["H", "8f", 0.1566, 0.4398, 1.0037], ["H", "8f", 0.1833, 0.1549, 0.7709], ["H", "8f", 0.2037, 0.3432, 0.6041], ["H", "8f", 0.1937, 0.2115, 0.2335], ["Mn", "4e", 0, 0.0491, 0.25], ["C", "8f", 0.0317, 0.3515, 0.3076], ["C", "8f", 0.0317, 0.4059, 0.8006], ["C", "8f", 0.0646, 0.4733, 0.3574], ["C", "8f", 0.1084, 0.0996, 1.0057], ["C", "8f", 0.1163, 0.2344, 0.4687], ["C", "8f", 0.129, 0.4691, 0.4646], ["C", "8f", 0.155, 0.3493, 0.5198], ["C", "8f", 0.182, 0.1765, 1.0025], ["C", "8f", 0.2131, 0.1978, 0.8698], ["C", "8f", 0.2195, 0.2288, 0.1323], ["O", "8f", 0.0652, 0.0876, 0.8869], ["O", "8f", 0.0959, 0.0519, 0.1283]], "relaxed_in": "r²SCAN+rVV10", "starting_structure": "a measured one from the Crystallography Open Database"}, "values": {"conductivity_W_per_m_K": null}, "ground_state": {"method": "r²SCAN+rVV10", "program": "dft", "energy_above_hull_meV_per_atom": 189, "magnetic_order": "antiferromagnetic"}, "notes_on_the_results": {"notes": ["The conductivity isn't settled, since the calculation gives its phonons a mean width of 12.5% of their frequencies, which is too wide for the method, whose limit is 8%. That width may be the method's error, since the crystal has stiff bonds, with phonons up to 3199 cm⁻¹, and where such bonds swing, as in a molecular ion, this method can overstate four-phonon scattering. Without four-phonon scattering, whose calculated rates are unsure once they are so high, the mean width would be 3.5%. The fitted force constants give no imaginary phonon.", "The solution itself came to 1.19 W/(m K), as a mean over directions. That and the figures below may be far off, and count as no values. In our tests, crystals that were too anharmonic mostly came out at 0.4 to 0.9 times their measured conductivities, but CuI at 4 times. The force constants were fitted to the forces in 70 randomly displaced supercells, with Born charges found by perturbation theory with PBEsol+U, on the crystal as relaxed in that, with a U of 3.9 eV on Mn.", "By direction, the solution came to 1.19 W/(m K) along a, 1.21 along b and 1.07 along c, and its principal values are 0.66, 1.21 and 1.71. The lowest lies 38° from c.", "The heat capacity is 1.56 MJ/(m³ K). In displacements as large as classical thermal motion's, the cubic forces are 12% of the harmonic ones. The strongest bonds set that figure, which says little of a loosely held atom. Over all the modes, most of which carry little heat, the phonons' widths are on average 12.5% of their frequencies, and would be 3.5% without four-phonon scattering. Four-phonon collisions make 29% of the scattering of those that carry the heat.", "Half of the heat is carried by phonons below 49 cm⁻¹, and nine tenths below 269, in a spectrum that reaches 3199 and whose widest gap runs from 1645 to 3166. Half is carried by free paths of over 1.3 nm, in modes that hold 2.0% of the heat capacity. Half is carried by phonons that are faster than 1.7 km/s, and half by those that live longer than 0.99 ps. These medians follow whichever modes still carry the heat, so more scattering can raise them. Those figures are of the mean over directions. In the worst one, half of the heat is carried by modes that hold 1.2% of the heat capacity, and the carriers' velocities have a median component that way of 1.5 km/s, and their lifetimes a median of 0.78 ps. In the best, those are 0.69%, 1.4 km/s and 1.4 ps.", "By frequency, in steps of 50 cm⁻¹ from zero, the shares of the heat are 52, 18, 7, 4, 5, 7, 1 and 3%, with 4% above 400. By branch, counted from the lowest at each wavevector, the first 6 carry 16, 22, 7, 2, 4 and 4%, and the other 228 together 45%.", "These are the 8 modes with the largest shares of the heat on this mesh of 90 wavevectors, each with its number of equivalent wavevectors, its frequency, speed and lifetime, and their joint share: branch 2 at q = (1/3, 0, 0), ×2, 20 cm⁻¹, 2.8 km/s, 9.9 ps, 6.0%; branch 2 at q = (0, 0, 1/5), ×2, 19 cm⁻¹, 2.5 km/s, 8.1 ps, 5.0%; branch 3 at q = (0, 0, 1/5), ×2, 28 cm⁻¹, 3.2 km/s, 3.6 ps, 3.6%; branch 1 at q = (1/3, 0, 0), ×2, 16 cm⁻¹, 2.3 km/s, 7.4 ps, 3.2%; branch 1 at q = (0, 1/3, 0), ×2, 14 cm⁻¹, 1.6 km/s, 6.1 ps, 2.5%; branch 2 at q = (1/3, 0, −1/5), ×2, 19 cm⁻¹, 1.5 km/s, 9.5 ps, 2.0%; branch 1 at q = (1/3, 1/3, −1/5), ×4, 28 cm⁻¹, 1.8 km/s, 2.2 ps, 1.5%; branch 1 at q = (0, 1/3, 1/5), ×4, 28 cm⁻¹, 2.4 km/s, 1.1 ps, 1.5%. The modes nearest Γ also stand for the longer waves that the mesh misses, so their shares, and those of the lowest frequencies, depend on the mesh. The four-phonon rates are sampled at random, so the lifetime and share of a mode that is scattered mostly that way can be far off.", "It would be 13% higher without four-phonon scattering, the same with one isotope of each element, and the same by relaxation times, which treat every collision as resisting the flow. Tunnelling between modes gives 84% of it, or 1.0 W/(m K), which is left out of the shares of the heat above. In grains of 100 nm, whose walls scatter every phonon, it is 1.19 W/(m K), or 100% as much. That includes 1.0 W/(m K) of tunnelling, which was calculated again with the walls' scattering added to the modes' widths. Of the heat in those grains, tunnelling aside, half is carried below 52 cm⁻¹ and nine tenths below 272, and the lowest three branches carry 43%. With tunnelling, the conductivity within such a grain is 1.18 W/(m K) along a, 1.21 along b and 1.05 along c. Tunnelling isn't calculated again for the mean values without four-phonon scattering and with one isotope of each element, but is held at 1.0 W/(m K).", "By the fitted force constants, the lowest optical mode at Γ is 43 cm⁻¹, with 82% of its kinetic energy on C (19% on C2 and 14% on C6); and the lowest mode of the waves that double the cell, at q = (1, 0, 1/2), is 18 cm⁻¹, with 61% of its kinetic energy on C (10% on C5 and 10% on C2), 14% on O and 10% on Mn. Under 40 cm⁻¹ the fit can be off by tens of cm⁻¹, and can hide a weak instability. A mode can be low because its atoms are heavy, so these shares needn't show which atom is held most loosely.", "At 300 K its phonons are strongly damped. Heat then also shifts their frequencies, which is left out, and can change the value by a third or more. The widths and the four-phonon share may be too high, and the conductivity too low, since the crystal has stiff bonds, with phonons up to 3199 cm⁻¹, and where such bonds swing, as in a molecular ion, this method can overstate four-phonon scattering. Hydrogen's zero-point motion is large, and its effect on the force constants is left out. In our test, r²SCAN gave LiH 1.5 times its measured conductivity, and NaH 3 times a pressed pellet's.", "In its harmonic spectrum, by frozen waves, a mode at Γ or on the zone's boundary is too soft, beside the calculation's noise, to be sure of its frequency or that it's real.", "The remaining notes are on the crystal's structure and ground state.", "Its volume ends 6% smaller than in the measured structure from which it began."]}, "run_times": {"this_property": ["Drawing of randomly displaced supercells: 28 s on 4 vCPUs (Intel Xeon).", "r²SCAN+rVV10 single point, 74 runs (spin-polarised): from 26 s (234 atoms, 4 k-points) to 7.7 min (390 atoms, 12 k-points) on 16 vCPUs, summing to 1.9 h.", "PBEsol+U single point, 2 runs (78 atoms, spin-polarised): 13 s (18 k-points) and 30 s (50 k-points) on 16 vCPUs (AMD EPYC).", "PBEsol+U relaxation (78 atoms, 18 k-points, spin-polarised, 11 steps): 82 s on 16 vCPUs (Intel Xeon).", "PBEsol+U single point with band energies, 2 runs (78 atoms, 50 k-points, spin-polarised): 37 s (bands at 15 k-points) and 59 s (bands at 51 k-points) on 16 vCPUs (AMD EPYC).", "PBEsol+U DFPT permittivity and Born charges with their ground state (78 atoms, 24 k-points, further k-points of its own for the field's response, spin-polarised): 1.7 min on 16 vCPUs (AMD EPYC).", "phono3py and FourPhonon, phonon Boltzmann transport with three-phonon scattering and randomly sampled four-phonon processes, after a fit of force constants to given forces (78 atoms, 90 three-phonon q-points): 1.9 h on 16 vCPUs (AMD EPYC).", "Together these used 63 vCPU-hours."]}}